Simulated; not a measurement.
{"formula": "CaPdAgSn", "space_group": "F-43m", "property": "Mössbauer parameters", "of": {"nucleus": "119Sn"}, "method": {"name": "r²SCAN", "program": "dft", "known_error": "In our tests its isomer shifts missed 27 measured ones by 0.12 mm/s on average, and its splittings were typically a quarter off, and too large for tin(II)."}, "notes": ["The parameters are for atoms at rest. Velocities are for the γ ray of 23.87 keV.", "The isomer shift is against CaSnO₃ or SnO₂, from the density at the nucleus by a straight line that is fitted to the measured shifts of 27 sites. How well it ranks similar crystals hasn't been tested.", "The values leave out spin–orbit coupling."], "values": {"sites": {"Sn": {"isomer_shift_mm_per_s": 1.76, "quadrupole_splitting_mm_per_s": 0}}}, "structure": {"cell": {"a": 6.859}, "sites": [["Ca", "4a", 0, 0, 0], ["Pd", "4c", 0.25, 0.25, 0.25], ["Ag", "4d", 0.75, 0.75, 0.75], ["Sn", "4b", 0.5, 0.5, 0.5]], "relaxed_in": "r²SCAN", "starting_structure": "a calculated one from the Alexandria database"}, "ground_state": {"method": "r²SCAN", "program": "dft", "energy_above_hull_meV_per_atom": 128, "magnetic_order": "none"}, "notes_on_the_results": {"notes": ["By Löwdin's projections, Sn's valence shell holds 1.45 s and 3.20 p electrons. These counts move charge from anions to cations, so they compare only between sites with like neighbours, and to about 0.03 electron. In a few test crystals an s electron was worth about +3.6 mm/s of shift, and a p electron −0.4."]}, "run_times": {"this_property": ["r²SCAN single point with electric field gradients, 2 runs (4 atoms): 10 s (17×17×17 k-mesh) and 29 s (23×23×23 k-mesh) on 4 vCPUs (AMD EPYC).", "r²SCAN single point (4 atoms, 14×14×14 k-mesh): 16 s on 4 vCPUs (AMD EPYC).", "Together these used 3.7 vCPU-minutes."]}}